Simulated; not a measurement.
{"formula": "Ba3YIr2O9", "space_group": "P-3m1", "property": "magnetic ground state among collinear orders", "method": {"name": "r²SCAN", "program": "dft", "known_error": "On oxides and halides that come out as metals without a U in our tests, it told rightly whether a magnet has a net moment or is an antiferromagnet in 25 of 44, and gave moments to 32 of 38 that have no magnetic order. Its competing phases and elements may have used any of our builds. Put on one zero, their energies agreed within 0.13 meV per atom in nine of ten, but about one magnetic run in fifty ended in another state."}, "notes": ["The moments are spins alone, and a site's is that within a sphere whose radius is about 0.4 of its atom's shortest bond. That holds only a third to three quarters of a 4d or 5d ion's spin.", "A label such as O1 counts that element's sites, in the structure's order.", "The values with spin–orbit coupling rest on a further run, with no atom moved and the spins started along c. All the others leave it out.", "Without a U, r²SCAN can turn an insulating oxide or halide with moments into a metal.", "The magnetic orders were compared without spin–orbit coupling, which is strong on Ir, and can change which is lowest.", "r²SCAN can give a metal moments that are too large, or that the real one lacks, and can choose the wrong order."], "caution": "Some of these results are doubtful; see the notes after them.", "structure": {"cell": {"a": 5.827, "c": 7.153}, "sites": [["Ba", "1a", 0, 0, 0], ["Ba", "2d", "1/3", "2/3", 0.3274], ["Y", "1b", 0, 0, 0.5], ["Ir", "2d", "1/3", "2/3", 0.8421], ["O", "3e", 0.5, 0, 0], ["O", "6i", 0.1767, 0.8233, 0.6811]], "relaxed_in": "r²SCAN", "starting_structure": "a calculated one from the Alexandria database"}, "values": {"magnetic_order": "ferromagnetic", "kind_of_order_is_decided_in_this_method": true, "net_moment_μB_per_formula_unit": 3.0, "magnetisation_T": 0.17, "site_moments_μB": {"Ir": 0.65, "O1": 0.21, "O2": 0.07}, "spin_polarisation_at_fermi_level_percent": -100, "whole_band_gap_of_the_insulating_spin_eV": 1.95, "with_spin_orbit": {"sizes_of_spin_moments_μB": {"Ir": 0.56, "O": {"from": 0.06, "to": 0.18}}, "net_spin_moment_μB_per_formula_unit": 2.58}, "without_it_on_the_same_k_points": {"sizes_of_spin_moments_μB": {"Ir": 0.66, "O": {"from": 0.07, "to": 0.21}}, "net_spin_moment_μB_per_formula_unit": 3.0}, "list_of_orders": [{"order": "parallel spins", "energy_meV_per_magnetic_atom": 0}, {"order": "spins opposed in none of the Ir–Ir pairs at 4.05 Å and all at 5.94 Å", "energy_meV_per_magnetic_atom": 11.1}, {"order": "spins opposed in 1/6 of the Ir–Ir pairs at 4.05 Å and 1/3 at 5.94 Å", "energy_meV_per_magnetic_atom": 25}, {"order": "spins opposed in 1/3 of the Ir–Ir pairs at 4.05 Å and 1/3 at 5.94 Å", "energy_meV_per_magnetic_atom": 48}]}, "ground_state": {"method": "r²SCAN", "program": "dft", "energy_above_hull_meV_per_atom": 18}, "notes_on_the_results": {"notes": ["By their coarse meshes of k-points, the list's energies can be several meV off.", "The polarisation is averaged over about 0.1 eV, and is negative since it favours the minority spin.", "The crystal lies 18 meV per atom above another structure of this formula, one from the Materials Project in space group P6_3/mmc.", "The pairs that O bridges at over 140° are Ir–O–Ir at 4.05 Å (180°).", "This is the lowest state found from ten collinear starts. The list's distances and energies, per Ir, are from rougher runs with fewer k-points, on the structure relaxed from parallel spins. With the two compared states relaxed and with the full k-points, the best other state lies 5.8 meV per Ir higher. The list leaves out further states, from +49 up.", "The Ir ions lie on a symmetry axis and, by a rough count from the net moment, may have their d level partly filled, and no run started from a Jahn–Teller distortion that alternates from ion to ion. So r²SCAN could have missed a gap that needs such a distortion, or an order of the orbitals or charges.", "It is a half-metal, with its gap in the majority spin.", "Spin–orbit coupling takes the ground state's density of states at the Fermi level from 0.21 to 0.28 per eV per atom."]}}